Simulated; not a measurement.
{"step": "SiH4* + Cl* → SiH3* + HCl*", "covered_by": "Cl*, 14 in the cell, or 8.8 a nm²", "face": "MnP-type RhSi(011)", "about": "Part of a network of reactions for the thermal atomic layer deposition of RhSi on itself. The slab was cut from the crystal at rev-vdW-DF2's lattice (a = 5.570, b = 3.107, c = 6.393 Å), and is 7.0 Å thick, with its lowest 50% of atoms held and Si outermost. In rev-vdW-DF2 it had the lowest surface energy of 38 endings of 9 low-index faces that aren't polar, each in its smallest cell, at chemical potentials midway between those of the film's equilibria with its two neighbouring solids. In rev-vdW-DF2's tests of this slab with Cl, CO and an adatom, a finer k-mesh than the energies' moved an energy of adsorption by up to 0.02 eV (1.2%), and more held layers by 0.05 eV (3.8%), where the percentages are of those energies' mean size. The film is taken to be this form of the crystal, though it may grow in another, or be amorphous.", "method": "Plane-wave PAW DFT in our DFT code. rev-vdW-DF2 made the structures and vibrations, from starts that learned potentials proposed, and r²SCAN+rVV10, optB88-vdW and RPBE are single points on those structures. optB88-vdW is close kin to rev-vdW-DF2, so their agreement shows little. RPBE has no dispersion, so it binds large fragments too weakly, to the slab and to each other. A star marks what is adsorbed. Energies are electronic, with no zero-point energy unless they say so. PET-MAD ran with D3 dispersion. The slab is Rh48Si48, with its lowest 48 atoms held, in a cell of 1.58 nm² by 25 Å, with a dipole correction. Its k-mesh is 2×2 shifted for structures and 2×2 shifted for energies, which are extrapolated from a Gaussian smearing of 0.2 eV. Each energy had a search for lower electronic states. rev-vdW-DF2's also tested for a magnet, and the other methods have spin only where it found one. In a bond or a structure the slab's atoms are marked (s) and the layer's (l), and z is from the slab's highest atom under the layer alone. Atoms count as bonded within 1.22 times the sum of their covalent radii plus 0.1 Å, and hollows of different stacking aren't told apart. Wavenumbers are with the slab held still, so by the reduced mass the stretch of a bond to one of its atoms is too low, by up to about half where that atom is much the lighter. The layer is held still too, so the stretch of a heavy atom's bond to one of its light atoms can be several times too low. The layer's copies are spectators, and whatever the equation names is added to them. Every structure has that same count, which stay whole on the slab but are arranged anew, and its energy is taken against the layer alone, as its own search arranged it, which needn't be the lowest way. What is added can squeeze the spectators into the rest of a small cell, which can cost more than on a wide face at this coverage. Only a metal atom that is added, bare or in a complex, may bond to spectators, and not if one of its ligands is their like. Any other bond to one counts as another species, and so as another step. Whether such a layer would form, or last at a process's temperature, isn't tested here. Each reactant and product is at its lowest found, in a cell of its own with the whole layer. But SiH4* was sought by landing the free molecule, so a lower form may lie behind a barrier. A path may pass through such a form, and the values still count from the given one.", "the_layer_alone_in_rev-vdW-DF2": {"copies_by_their_bonds": {"Cl to 1 Si": 8, "Cl to 2 Rh": 6}}, "search": "The learned potential PET-MAD began 18 scans and 40 guesses with the bonds half made, tried tops in 64 further arrangements of the spectators, and refined the lowest. DFT tried 1 of its lowest paths, and a lower one may exist. Moves between sites, of the spectators too, are taken to be faster than the step.", "known_errors": ["Against 15 barriers of small molecules on Ru, Rh, Ir and NiAl, derived from measurements (three are those of functionals that match molecular beams, one of them RPBE), the mean absolute error was 0.41 eV (46% of the mean size) in rev-vdW-DF2, 0.50 (55%) in r²SCAN+rVV10, 0.35 (39%) in optB88-vdW and 0.16 (18%) in RPBE. On average rev-vdW-DF2 put the 7 from the gas 0.56 eV (77%) too low, the 5 splittings on the surface 0.29 eV (31%) too low and the 3 recombinations 0.28 eV (22%) too high. In rev-vdW-DF2, 29 differences between them of over 0.2 eV (0.87 on average) were 58% off, and 86% had the right sign. So rev-vdW-DF2 missed our pass mark (0.2 eV and 25%, with differences under 50% off and 85% right in sign). RPBE met it. Trends between faces are barely tested. No measured case had a halogen, a precursor or a large ligand, or was on Mo or a silicide.", "That check is of clean faces. Among spectators only two values were checked, water's binding among O on Ru and CO's barrier to burning among O on Rh (with 0.44 of a layer, against the measured 0.5), and the mean absolute error was 0.18 eV (20% of the mean size) in rev-vdW-DF2, 0.33 (37%) in r²SCAN+rVV10, 0.18 (21%) in optB88-vdW and 0.27 (30%) in RPBE. These are too few for a pass.", "A lower arrangement may exist. A fragment that is no step's reactant has seldom had such a start.", "Of 161 random states and tops on covered faces, a search twice as long from another seed found one lower by over 0.1 eV for 29 (18%), by 1.12 eV at most, and only a higher one for 25. It found one for 1 of the 2 that had none.", "In 14 random cases with no spin in the narrower cells, VASP's r²SCAN+rVV10 gave the saddles' heights over their two ends within 0.008 eV of this program's on average (1.0% of their mean size), and 0.04 eV at worst."], "outcome": "The top is a saddle that was converged on DFT's forces, with a negative curvature along its mode. DFT relaxations from its two sides gave the structures before and after it. Those could stop at 0.05 eV/Å, so either may be a shelf and no true minimum. It's the highest point of a path of several stages, not all of which DFT followed.", "top_above_the_reactants_eV": {"covered": {"rev-vdW-DF2": 0.9, "r²SCAN+rVV10": 0.87, "optB88-vdW": 1.21, "RPBE": 1.59, "range": "0.72 eV, 63% of their mean size (0.34 eV without RPBE)"}, "clean": {"r²SCAN+rVV10": 1.61, "optB88-vdW": 1.53, "RPBE": 1.44}}, "top_above_the_products_eV": {"covered": {"rev-vdW-DF2": 1.36, "r²SCAN+rVV10": 1.47, "optB88-vdW": 1.41, "RPBE": 1.43, "range": "0.11 eV, 8% of their mean size (0.11 eV without RPBE)"}, "clean": {"r²SCAN+rVV10": 1.28, "optB88-vdW": 1.13, "RPBE": 1.06}}, "reaction_energy_eV": {"covered": {"rev-vdW-DF2": -0.46, "r²SCAN+rVV10": -0.6, "optB88-vdW": -0.2, "RPBE": 0.16, "range": "0.76 eV, 214% of their mean size (0.40 eV without RPBE)", "signs": "differ, but only by RPBE's"}, "clean": {"rev-vdW-DF2": 0.3, "r²SCAN+rVV10": 0.33, "optB88-vdW": 0.4, "RPBE": 0.38}}, "rise_of_the_top_from_the_clean_face_eV": {"r²SCAN+rVV10": 0.52, "optB88-vdW": 0.73, "RPBE": 1.71, "signs": "agree"}, "rates": {"about": "By transition-state theory, at kT/h over the highest in free energy of the top and the two sides, with no tunnelling, diffusion or count of equivalent paths. Where two fragments meet, a constant is per site, and is to be multiplied by both coverages. The adsorbate's atoms vibrate harmonically on a rigid slab, with imaginary modes and those under 50 cm⁻¹ raised to that, which understates the entropy of what is loosely bound. They leave out the layer's own vibrations and the entropy of its arrangements.", "°C": [200, 300, 400], "forward": {"rev-vdW-DF2_zero_point_change_to_the_top_eV": -0.08, "rev-vdW-DF2_prefactor_over_the_top_at_300_°C_per_s": "5.7e+10", "log10_rate_constant_per_s": {"rev-vdW-DF2": [2.1, 3.6, 4.6], "r²SCAN+rVV10": [2.4, 3.8, 4.8], "optB88-vdW": [-1.3, 0.8, 2.3], "RPBE": [-5.3, -2.5, -0.6], "range": [7.7, 6.3, 5.4], "range_without_RPBE": [3.7, 3.0, 2.5]}}, "backward": {"rev-vdW-DF2_zero_point_change_to_the_top_eV": -0.09, "rev-vdW-DF2_prefactor_over_the_top_at_300_°C_per_s": "7.5e+12", "log10_rate_constant_per_s": {"rev-vdW-DF2": [-0.7, 1.7, 3.4], "r²SCAN+rVV10": [-1.9, 0.7, 2.6], "optB88-vdW": [-1.3, 1.2, 3.0], "RPBE": [-1.5, 1.1, 2.9], "range": [1.2, 1.0, 0.8], "range_without_RPBE": [1.2, 1.0, 0.8]}}}, "in_rev-vdW-DF2": {"apart": {"SiH4*": "it lies clear of the slab", "Cl*": "Cl to 2 Rh", "HCl*": "Cl to 1 Rh", "SiH3*": "Si to 2 Rh; H to 1 Rh"}, "along_the_path": {"before": {"eV_against_the_top_on_the_structures_mesh": -0.95, "parting_Si1–H2_Å": 1.67, "forming_H2–Cl6_Å": 2.41, "bonded": "Si to 2 Rh; H to 1 Rh (×2); Cl to 1 Si"}, "top": {"eV_against_the_top_on_the_structures_mesh": 0.0, "parting_Si1–H2_Å": 2.11, "forming_H2–Cl6_Å": 1.45, "bonded": "Si to 2 Rh; H to 1 Rh; Cl to 1 Si"}, "after": {"eV_against_the_top_on_the_structures_mesh": -0.46, "parting_Si1–H2_Å": 3.37, "forming_H2–Cl6_Å": 1.33, "bonded": "Si to 2 Rh; H to 1 Rh; Cl to 1 Si"}}, "at_the_top": {"bonds_to_the_slab_Å": {"Si1–Rh(s)": [2.37, 2.58], "H3–Rh(s)": [1.63], "Cl6–Si(s)": [2.35]}, "own_bonds_Å": {"Si1–H3": 1.73, "Si1–H4": 1.49, "Si1–H5": 1.48, "H2–Cl6": 1.45}, "bader_charge_e": 0.21, "bader_charges_e": {"Si1": 1.9, "H2": 0.23, "H3": -0.31, "H4": -0.61, "H5": -0.6, "Cl6": -0.39}, "work_function_eV": {"the_layer_alone": 6.07, "with_it": 5.77}, "wavenumbers_cm-1": "480i 123 133 163 212 299 335 353 437 482 612 639 906 1097 1227 1730 2194 2236", "to_the_nearest_spectators_Å": ["H3–Cl(l) 2.48", "Cl6–Cl(l) 3.21", "Si1–Cl(l) 3.37"], "structure_Å": "Si1 0.00 0.00 1.20; H2 -2.09 0.17 1.45; H3 1.57 -0.55 0.75; H4 -0.41 -1.14 2.06; H5 0.64 1.01 2.08; Cl6 -3.36 0.03 2.13; Rh(s) 1.42 -0.57 -0.87; Rh(s) -1.23 0.49 -0.76; Si(s) -3.52 0.12 -0.21; Cl(l) 3.64 -0.19 2.08; Cl(l) -4.53 2.82 1.04; Cl(l) -1.27 3.00 2.07"}}, "notes": ["SiH4* is bound differently on the clean face (Si to 1 Rh; H to 1 Rh), so the two faces' values are of unlike states.", "HCl* is bound differently on the clean face (no bond to the slab), so the two faces' values are of unlike states."], "doubts": ["Some of these results are doubtful; see the notes after them."], "notes_on_the_results": {"doubts": ["In rev-vdW-DF2 1 of 5 starts of SiH3* on the clean face didn't stay as they were. The lowest of those became SiH2* + H*, 0.12 eV below the given state, which may be short-lived."]}, "run_times": ["a search for a fragment's layers with the learned potential PET-MAD (116 atoms): 2,883 s on 16 vCPUs (AMD EPYC).", "anneals by molecular dynamics, and relaxations with a learned potential, and not DFT (110 atoms): 41 s on one shared H100.", "relaxations with a learned potential, and not DFT (110 atoms): 1 s on one shared H100.", "rev-vdW-DF2 relaxation of a slab in our DFT code, 4 runs (110 atoms): 100 to 126 s each on 16 vCPUs (AMD EPYC).", "rev-vdW-DF2 single point on a slab in our DFT code, with a search for lower electronic states, 4 runs (110 to 116 atoms): 44 to 602 s each on 16 vCPUs (AMD EPYC, Intel Xeon).", "a search for a fragment's poses with the learned potential PET-MAD (101 atoms): 139 s on 16 vCPUs (AMD EPYC).", "a search for a step's saddles with the learned potential PET-MAD, 2 runs (102 to 116 atoms): 1,891 to 2,261 s each on 16 vCPUs (AMD EPYC).", "a search for a fragment's poses among spectators with the learned potential PET-MAD (115 atoms): 301 s on 16 vCPUs (AMD EPYC).", "rev-vdW-DF2 search for a saddle and its ends in our DFT code, with the learned potential PET-MAD choosing the steps (116 atoms): 675 s on 16 vCPUs (Intel Xeon).", "r²SCAN+rVV10 single point on a slab in our DFT code, with a search for lower electronic states, 2 runs (110 to 116 atoms): 350 to 604 s each on 16 vCPUs (Intel Xeon).", "optB88-vdW single point on a slab in our DFT code, with a search for lower electronic states, 2 runs (110 to 116 atoms): 53 to 144 s each on 16 vCPUs (AMD EPYC, Intel Xeon).", "RPBE single point on a slab in our DFT code, with a search for lower electronic states, 2 runs (110 to 116 atoms): 26 to 61 s each on 16 vCPUs (AMD EPYC, Intel Xeon).", "rev-vdW-DF2 force constants of an adsorbate by finite differences in our DFT code (116 atoms): 1,049 s on 16 vCPUs (AMD EPYC)."]}